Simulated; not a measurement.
{"material": "amorphous Si₄₀Al₃₁Hf₂₉ oxynitride with 39% N", "nominal_atomic_percent": {"Al": 12.19, "Hf": 11.4, "N": 23.67, "O": 37.02, "Si": 15.72}, "how_its_cells_were_made": "The learned potential PET-MAD-S 1.6 cooled 6 melts of about 100 atoms (starting temperature 3900 to 4400 K) at 86 to 97 K/ps, with its pressure corrected to DFT's, to 45% of their starting temperature, and then to 300 K in a few ps. VASP, in r²SCAN+rVV10 without spin, then relaxed each glass's atoms and volume at 0 K. Springs kept the hot anions from pairing. So fast a quench leaves more disorder than a real glass has, and the composition may really crystallise or unmix.", "cell": "Number 6 of 6. One cell's values scatter about the glass's.", "atoms_in_the_cell": {"Al": 12, "Hf": 12, "N": 24, "O": 38, "Si": 16}, "structure": {"method": "A learned potential's quench, last relaxed in r²SCAN+rVV10 by our DFT code.", "cubic_cell_side_angstrom": 10.567, "positions_angstrom": {"Al": [[0.31, 3.91, 9.64], [4.78, 3.86, 8.07], [2.27, 7.08, 3.75], [6.04, 6.48, 2.72], [3.82, 4.54, 2.0], [2.15, 10.0, 4.77], [7.66, 6.35, 6.92], [5.2, 8.21, 10.5], [7.79, 8.42, 10.45], [9.59, 4.29, 5.5], [4.57, 10.07, 6.87], [9.68, 7.06, 4.71]], "Hf": [[2.52, 4.79, 6.35], [6.18, 4.11, 4.94], [8.21, 9.38, 6.71], [2.25, 1.34, 8.45], [10.12, 8.34, 2.22], [4.88, 7.67, 5.26], [6.08, 0.59, 8.98], [9.02, 1.42, 3.63], [6.49, 0.76, 5.1], [9.0, 4.75, 2.11], [2.43, 8.97, 10.55], [7.94, 3.81, 8.35]], "N": [[2.39, 3.03, 5.08], [6.48, 0.01, 7.1], [10.33, 0.37, 10.29], [8.71, 2.66, 1.97], [1.44, 9.46, 8.68], [9.49, 8.25, 9.7], [7.9, 4.57, 6.31], [0.47, 4.91, 6.44], [10.31, 5.62, 9.04], [9.18, 10.48, 8.15], [0.55, 7.51, 3.68], [3.45, 2.73, 7.49], [6.41, 9.37, 9.79], [3.51, 2.8, 1.44], [1.07, 7.23, 0.58], [1.72, 2.79, 9.75], [5.84, 8.37, 3.05], [7.58, 4.19, 0.02], [3.22, 8.77, 3.76], [9.62, 2.82, 8.8], [8.57, 8.24, 3.91], [9.34, 7.18, 6.63], [5.09, 4.98, 9.55], [3.7, 7.54, 9.75]], "O": [[8.08, 8.92, 1.51], [4.2, 9.16, 1.16], [1.18, 9.58, 1.52], [2.8, 5.16, 0.26], [1.07, 1.77, 1.68], [9.53, 5.29, 4.03], [5.05, 3.48, 3.17], [6.6, 7.7, 6.5], [4.72, 5.98, 1.8], [0.97, 1.55, 6.9], [5.73, 6.06, 4.44], [7.27, 0.1, 3.28], [3.01, 5.23, 8.22], [6.26, 2.75, 8.29], [9.79, 10.55, 2.43], [7.44, 2.49, 4.46], [9.23, 6.56, 1.06], [7.25, 5.25, 2.66], [7.81, 1.46, 10.09], [5.29, 9.67, 5.21], [4.16, 0.25, 8.45], [5.13, 2.24, 5.42], [3.3, 0.49, 5.88], [7.43, 5.87, 8.64], [8.51, 0.23, 5.41], [6.07, 1.98, 1.18], [4.62, 0.57, 2.92], [1.28, 9.15, 5.98], [10.13, 2.7, 4.88], [3.63, 8.54, 6.94], [4.97, 4.65, 6.46], [1.03, 0.73, 4.34], [2.68, 0.56, 10.55], [6.6, 6.98, 0.25], [0.35, 4.59, 0.92], [2.28, 5.57, 2.63], [1.43, 7.07, 7.52], [3.11, 6.39, 5.16]], "Si": [[7.52, 2.63, 0.77], [9.29, 1.25, 9.27], [7.43, 9.04, 3.02], [1.02, 2.02, 5.35], [1.97, 8.55, 7.29], [10.32, 9.63, 9.12], [10.19, 6.81, 10.26], [1.56, 5.7, 1.15], [6.59, 5.49, 10.07], [3.58, 2.15, 5.92], [2.28, 2.07, 0.59], [4.47, 9.43, 2.77], [4.81, 2.11, 2.23], [0.32, 0.4, 1.32], [3.65, 5.86, 9.57], [0.03, 6.22, 7.43]]}}, "density": {"method": "The volume that VASP's r²SCAN+rVV10 gave after the learned potential's quench.", "known_error": "It was 4% from the measured density (root mean square) in 45 oxide glasses and dense films.", "g_per_cm3": 5.43}, "thermal_conductivity": {"method": "Calculated by the harmonic theory of Allen and Feldman, in r²SCAN+rVV10 without spin, by our plane-wave PAW DFT code. That relaxed the cell's atoms again at its volume, to 0.003 eV/Å, and found its force constants by perturbation theory, at 500 eV and Γ. They were interpolated to 4×4×4 wavevectors, with the long-ranged forces of the Born charges. A mode's diffusivity sums its couplings to the others by the heat flux, and we gave that sum's delta function a Gaussian's standard deviation of 1.4 meV, which is four spacings of the lower half of the modes. The modes have Bose–Einstein statistics, and the structure is frozen at every temperature. Anharmonicity, the long free paths of sound waves, any electrons' heat and a film's interfaces are left out.", "known_error": "It usually reads low, and it failed its check on films. For about 55 bulk oxide glasses at room temperature, it gave a median 0.8 of the measured value, and 0.65 to 1.1 for eight in ten. About a quarter of those were measured as diffusivities, which we multiplied by our own heat capacities. For 19 oxide and nitride films the median was 0.8 too, but that range was 0.5 to 1.6, and it predicted the changes between one laboratory's films no better than assuming none. In–Zn and In–Ga–Zn oxides read 0.45 to 0.75, and no oxide of Hf or Zr could be checked. Other temperatures are nearly unchecked, and the cold values can be much lower still, as Si₃N₄'s was at 100 K.", "at_300_k_w_per_m_k": 0.89, "along_x_y_and_z_at_300_k_w_per_m_k": [0.931, 0.962, 0.775], "by_temperature_w_per_m_k": {"100 K": 0.364, "150 K": 0.55, "200 K": 0.696, "250 K": 0.806, "300 K": 0.89, "400 K": 1.0, "500 K": 1.07, "600 K": 1.11}}, "dielectric_response": {"method": "Perturbation theory in r²SCAN+rVV10 by our DFT code, on a shifted 2×2×2 mesh, with the ions' part from the harmonic modes at Γ. One soft mode can dominate that part in a cell.", "known_error": "These weren't themselves checked against measurements. In 356 oxide cells both constants were a median 2% above those of a method in VASP, whose static constant erred by about 25% against measured oxides. That one was 1.6 to 1.8 times too high for five of nine films with much La or Zr, and only 0.4 to 0.6 of the four highest measured constants, those of Nb₂O₅, SrTa₂O₆, LaLuO₃ and a bismuth borate.", "electronic_dielectric_constant": 3.97, "static_dielectric_constant": 14.2, "mean_born_charges_e": {"Al": 2.85, "Hf": 4.67, "N": -2.5, "O": -2.18, "Si": 3.31}}, "run_times": ["r²SCAN+rVV10 relaxation, perturbation theory with a field and Allen–Feldman sums in our DFT code (102 atoms): 540 s on 16 vCPUs (AMD EPYC)."]}